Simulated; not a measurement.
{"formula": "Y8CuAs3Te4", "space_group": "R-3m", "property": "Bader charges", "method": {"name": "r²SCAN+rVV10, with Bader's analysis of the density", "program": "our DFT code", "known_error": "In our tests on over 100 crystals, our DFT code's and VASP's mean charges of an element differed by 0.01 e in the median, and by about 0.3 e at most, in perchlorates, where our DFT code's match a calculation with all the electrons."}, "notes": ["Sites are numbered by element in the order of the structure's list, and are given only where an element's atoms differ by 0.05 e or more.", "A Bader charge is not an oxidation state: in a salt it's usually smaller, and in an alloy it also counts how the atoms share the space.", "Our own script averages the atoms' charges, and gives any maximum of the density on a bond between two like atoms of a non-metal or metalloid to those atoms.", "Electrons between the atoms, as in an electride, count as an atom's unless the density has a maximum there.", "The values leave out spin–orbit coupling."], "caution": "The crystal's structure or ground state is in some doubt; see the notes after the results.", "values": {"mean_charges_e": {"Y": 1.71, "Cu": -2.02, "As": -1.97, "Te": -1.44}, "charges_of_unlike_sites_e": {"Y1": 1.77, "Y2": 1.69, "Te1": -1.39, "Te2": -1.45}, "mean_basin_volumes_Å3": {"Y": 16.5, "Cu": 31.7, "As": 34.0, "Te": 39.9}}, "structure": {"cell": {"a": 8.37, "c": 21.044}, "sites": [["Y", "6c", 0, 0, 0.2607], ["Y", "18h", 0.1638, 0.8362, 0.073], ["Cu", "3a", 0, 0, 0], ["As", "9e", 0.5, 0, 0], ["Te", "3b", 0, 0, 0.5], ["Te", "9d", 0.5, 0, 0.5]], "relaxed_in": "r²SCAN+rVV10", "starting_structure": "a calculated one from the Alexandria database"}, "ground_state": {"method": "r²SCAN+rVV10", "program": "our DFT code", "energy_above_hull_meV_per_atom": 40, "magnetic_order": "ferromagnetic", "kind_of_order_is_decided_in_this_method": false}, "notes_on_the_results": {"notes": ["The remaining notes are on the crystal's structure and ground state.", "The magnetic order is undecided, since a rougher run with opposed spins, which are slight within the atomic spheres, ended near or below parallel spins and wasn't followed up. DFT often gives a metal weak moments that the real one lacks, so this one's may not be real."]}, "run_times": {"this_property": ["Our DFT code, r²SCAN+rVV10 single point with Bader charges (16 atoms, 8×8×8 k-mesh, spin-polarised): 78 s on 16 vCPUs (AMD EPYC)."]}}